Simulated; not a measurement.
{"material": "amorphous Sc₀.₇Ti₀.₃O₁.₆₅ on 4H-SiC", "family": "amorphous insulators on GaN and silicon carbide", "design": {"channel": "4H-SiC", "host": "Sc", "guest": "Ti", "share": 0.3, "nitrogen": 0}, "what": "one cell of amorphous Sc₀.₇Ti₀.₃O₁.₆₅", "formula": "Sc28Ti12O66", "method": "Quenched from the melt with the learned potential PET-MAD, which also gave the vibrations, and relaxed with its cell in r²SCAN (our DFT code). The gap with vibrations is from one snapshot, so its difference from the gap at rest is noisy. A gap is at Γ. It passes over one filled level for every 20 anions, and up to as many empty ones that are spread over fewer than ten atoms. The optical permittivity is from r²SCAN in VASP.", "check_against_measurements": {"summary": "Barriers for holes were compared with 18 photoemission values from three groups, mostly of simple oxides on GaN. A change of insulator within one group's values was 0.63 eV off, against 1.03 eV for predicting no change, but among the metal oxides alone it was hardly better than predicting no change. Barriers for electrons failed the same check (1.6 eV off, no better than no change), and oxynitrides, the interface's own dipole and the other properties are unchecked.", "properties": {"barrier for holes": {"bar": "missed, with an error in a change of 0.63 eV, where 0.5 was allowed and predicting no change gives 1.03", "least_change_taken_as_resolved": "0.65 eV"}}, "failed": {"barrier for electrons": "an error in a change of 1.63 eV, against a bar of 0.50 and 1.60 for predicting no change"}}, "known_limit": "Against 12 measured cases on GaN and SiC, ten of this method's conduction edges were within about 0.8 eV, as often high as low. MgO's was about 3 eV too low, and that of an oxide of Al and Ti 1.5 eV too high. So a change in the barrier for electrons between insulators was no better than predicting none.", "caveats": ["By our own rule, a cell is partly crystallised if its cations' strongest Bragg peak is over half a perfect crystal's. Glassy ones have 0.15 to 0.4 of it, and some lie between.", "The hybrid's gaps of these glasses can miss those of real films by about 2 eV either way. Silica's is 9.9 eV against a measured 8.9 (Afanas'ev and Stesmans, 2000), and MgO's barriers on GaN are 2.3 eV for holes and 0.1 for electrons, against a measured 1.2 and 2.8 (Supardan and colleagues, 2019)."], "quench_ps": 14.7, "partly_crystallised": false, "density_g_cm3": 3.465, "optical_permittivity_zz": 4.209, "gap_ev": {"r2scan": 3.734, "hse06": 4.841, "dielectric_dependent_pbe0": 5.49, "dielectric_dependent_pbe0_with_vibrations": 5.268}, "cations": {"Sc": {"anions_around": 5.821, "median_bond_angstrom": 2.111}, "Ti": {"anions_around": 5.333, "median_bond_angstrom": 1.916}}, "largest_force_left_ev_angstrom": 0.056, "structure_from_learned_potential": {"lattice_angstrom": [[11.144, 0.0, 0.0], [0.0, 11.144, 0.0], [0.0, 0.0, 11.144]], "sites_fractional": [["O", 0.0813, 0.041, 0.6289], ["Ti", 0.1709, 0.7513, 0.4449], ["O", 0.899, 0.8882, 0.5145], ["O", 0.9211, 0.0306, 0.8527], ["Sc", 0.4352, 0.6328, 0.404], ["Sc", 0.0049, 0.9973, 0.3888], ["Sc", 0.8245, 0.2095, 0.2543], ["Sc", 0.7356, 0.8329, 0.423], ["Sc", 0.1767, 0.5857, 0.717], ["Sc", 0.2404, 0.4185, 0.4993], ["O", 0.597, 0.527, 0.4105], ["O", 0.5302, 0.3566, 0.1743], ["O", 0.4739, 0.349, 0.6941], ["O", 0.5629, 0.762, 0.4425], ["O", 0.3561, 0.4528, 0.3502], ["O", 0.8725, 0.497, 0.5148], ["O", 0.7041, 0.2044, 0.9283], ["Sc", 0.1534, 0.2939, 0.9078], ["O", 0.5314, 0.1189, 0.7652], ["O", 0.4537, 0.7072, 0.2443], ["O", 0.0026, 0.2864, 0.0136], ["O", 0.1682, 0.9127, 0.4417], ["O", 0.8529, 0.5308, 0.2561], ["Sc", 0.9233, 0.43, 0.1047], ["O", 0.7545, 0.7063, 0.5752], ["O", 0.1077, 0.4609, 0.3776], ["O", 0.3003, 0.7348, 0.0299], ["O", 0.3445, 0.02, 0.5795], ["O", 0.6473, 0.1353, 0.197], ["O", 0.9131, 0.8094, 0.0141], ["O", 0.34, 0.7732, 0.5098], ["O", 0.8489, 0.5267, 0.9691], ["Sc", 0.0933, 0.1999, 0.1683], ["Ti", 0.6108, 0.2432, 0.0805], ["Ti", 0.9574, 0.5257, 0.3819], ["Ti", 0.2138, 0.5851, 0.9801], ["O", 0.2387, 0.4572, 0.8727], ["O", 0.7147, 0.3049, 0.3712], ["O", 0.7589, 0.3356, 0.1219], ["Ti", 0.8282, 0.8909, 0.8921], ["O", 0.0975, 0.5349, 0.0888], ["Sc", 0.9153, 0.9892, 0.6703], ["Ti", 0.9419, 0.4045, 0.6745], ["O", 0.7526, 0.9778, 0.0115], ["O", 0.0087, 0.6796, 0.4243], ["O", 0.5627, 0.169, 0.5441], ["O", 0.8617, 0.1118, 0.4013], ["Sc", 0.8771, 0.1558, 0.9691], ["Sc", 0.69, 0.529, 0.5603], ["O", 0.4332, 0.9817, 0.3645], ["Ti", 0.3828, 0.3313, 0.2424], ["Sc", 0.3998, 0.1952, 0.6483], ["Sc", 0.9368, 0.718, 0.6], ["O", 0.5792, 0.5964, 0.687], ["O", 0.6126, 0.5721, 0.1227], ["Sc", 0.5652, 0.1097, 0.3638], ["Ti", 0.4649, 0.8806, 0.4946], ["O", 0.7604, 0.8648, 0.2519], ["Sc", 0.3274, 0.0761, 0.9155], ["O", 0.2014, 0.1497, 0.0128], ["O", 0.9565, 0.5706, 0.7237], ["Sc", 0.6743, 0.457, 0.26], ["Ti", 0.8757, 0.9109, 0.1507], ["O", 0.1139, 0.4295, 0.63], ["O", 0.5161, 0.6988, 0.9429], ["O", 0.9259, 0.8235, 0.7508], ["Sc", 0.647, 0.7595, 0.7178], ["Sc", 0.7907, 0.2346, 0.5196], ["O", 0.9183, 0.0893, 0.1359], ["O", 0.4842, 0.1683, 0.0027], ["Sc", 0.9324, 0.6596, 0.8881], ["O", 0.998, 0.892, 0.2489], ["O", 0.7523, 0.7202, 0.8617], ["Sc", 0.2079, 0.513, 0.2339], ["Sc", 0.2175, 0.9144, 0.6505], ["Ti", 0.4598, 0.6449, 0.1031], ["Sc", 0.1146, 0.2179, 0.6455], ["Sc", 0.2819, 0.0792, 0.411], ["Sc", 0.5995, 0.0335, 0.9213], ["O", 0.2563, 0.1945, 0.7795], ["O", 0.9596, 0.2759, 0.5628], ["O", 0.0105, 0.2978, 0.785], ["O", 0.1324, 0.7381, 0.615], ["Sc", 0.6257, 0.3041, 0.7839], ["O", 0.5792, 0.4409, 0.8837], ["O", 0.7732, 0.1053, 0.6487], ["Sc", 0.4391, 0.5139, 0.7588], ["O", 0.3239, 0.5329, 0.6034], ["O", 0.2326, 0.3264, 0.1823], ["O", 0.5289, 0.8867, 0.654], ["O", 0.132, 0.113, 0.321], ["Sc", 0.6716, 0.5769, 0.9545], ["O", 0.6404, 0.9756, 0.4753], ["O", 0.1123, 0.6621, 0.8797], ["O", 0.9707, 0.3141, 0.2427], ["O", 0.2583, 0.2401, 0.5308], ["Ti", 0.3714, 0.7952, 0.8986], ["O", 0.4054, 0.2013, 0.332], ["O", 0.3426, 0.5254, 0.1016], ["Ti", 0.6223, 0.0377, 0.6411], ["O", 0.4536, 0.9377, 0.9487], ["O", 0.2681, 0.9168, 0.8212], ["O", 0.2429, 0.6603, 0.3346], ["O", 0.6966, 0.9375, 0.7846], ["O", 0.3319, 0.665, 0.7988], ["O", 0.7588, 0.3723, 0.6695]]}, "structure_after_r2scan": {"lattice_angstrom": [[11.017, -0.063, -0.054], [-0.063, 11.149, 0.083], [-0.054, 0.083, 11.273]], "sites_fractional": [["O", 0.0844, 0.0404, 0.631], ["Ti", 0.1725, 0.7534, 0.4445], ["O", 0.9005, 0.8886, 0.5164], ["O", 0.9238, 0.0274, 0.8532], ["Sc", 0.436, 0.638, 0.3977], ["Sc", 0.0032, 0.9951, 0.3871], ["Sc", 0.8227, 0.2052, 0.252], ["Sc", 0.7361, 0.8385, 0.4254], ["Sc", 0.1776, 0.5857, 0.7169], ["Sc", 0.2392, 0.42, 0.5013], ["O", 0.5977, 0.5282, 0.4084], ["O", 0.5266, 0.3544, 0.1729], ["O", 0.4754, 0.3497, 0.6942], ["O", 0.5636, 0.7657, 0.4388], ["O", 0.3542, 0.4575, 0.3517], ["O", 0.8708, 0.5011, 0.5165], ["O", 0.7062, 0.2041, 0.9298], ["Sc", 0.1546, 0.2932, 0.9071], ["O", 0.5333, 0.119, 0.7645], ["O", 0.4538, 0.7131, 0.2392], ["O", 0.0026, 0.2858, 0.0118], ["O", 0.1675, 0.9153, 0.4451], ["O", 0.8527, 0.526, 0.2566], ["Sc", 0.9231, 0.427, 0.1042], ["O", 0.7528, 0.7081, 0.5754], ["O", 0.1031, 0.4621, 0.3781], ["O", 0.299, 0.7318, 0.0246], ["O", 0.3479, 0.0202, 0.5787], ["O", 0.6428, 0.1337, 0.1942], ["O", 0.9155, 0.8067, 0.0149], ["O", 0.3411, 0.7728, 0.5062], ["O", 0.8481, 0.5265, 0.9701], ["Sc", 0.0939, 0.1972, 0.1666], ["Ti", 0.6073, 0.2435, 0.0799], ["Ti", 0.955, 0.5312, 0.384], ["Ti", 0.213, 0.5826, 0.9822], ["O", 0.2419, 0.4586, 0.8741], ["O", 0.7076, 0.2964, 0.3679], ["O", 0.7557, 0.3362, 0.1231], ["Ti", 0.8288, 0.8875, 0.8939], ["O", 0.0952, 0.534, 0.0893], ["Sc", 0.918, 0.9854, 0.6732], ["Ti", 0.9405, 0.4032, 0.6745], ["O", 0.7556, 0.9755, 0.0104], ["O", 0.0059, 0.6844, 0.4246], ["O", 0.5662, 0.1721, 0.5458], ["O", 0.8606, 0.1113, 0.4006], ["Sc", 0.879, 0.1511, 0.968], ["Sc", 0.6875, 0.5297, 0.5609], ["O", 0.4315, 0.9867, 0.3649], ["Ti", 0.3806, 0.3358, 0.2471], ["Sc", 0.4015, 0.1954, 0.6488], ["Sc", 0.9372, 0.7163, 0.5998], ["O", 0.5809, 0.5949, 0.6886], ["O", 0.6112, 0.5709, 0.1239], ["Sc", 0.566, 0.1182, 0.3654], ["Ti", 0.4661, 0.8841, 0.4917], ["O", 0.7664, 0.8669, 0.2551], ["Sc", 0.326, 0.0749, 0.9158], ["O", 0.2015, 0.1501, 0.0127], ["O", 0.9568, 0.5694, 0.724], ["Sc", 0.6731, 0.4548, 0.2609], ["Ti", 0.8806, 0.9078, 0.1499], ["O", 0.1127, 0.4299, 0.6302], ["O", 0.5175, 0.6979, 0.9433], ["O", 0.9262, 0.8193, 0.7516], ["Sc", 0.6483, 0.7582, 0.7174], ["Sc", 0.7878, 0.2304, 0.5181], ["O", 0.919, 0.0869, 0.1364], ["O", 0.4831, 0.1673, 0.9964], ["Sc", 0.9334, 0.6581, 0.8859], ["O", 0.0063, 0.8926, 0.2459], ["O", 0.7524, 0.7195, 0.8632], ["Sc", 0.2043, 0.5158, 0.2359], ["Sc", 0.2191, 0.9128, 0.6496], ["Ti", 0.4598, 0.6472, 0.1022], ["Sc", 0.113, 0.2177, 0.6479], ["Sc", 0.2805, 0.0828, 0.4135], ["Sc", 0.6015, 0.0338, 0.9209], ["O", 0.2571, 0.1952, 0.781], ["O", 0.9571, 0.2762, 0.5641], ["O", 0.0098, 0.2958, 0.7846], ["O", 0.1334, 0.7375, 0.6136], ["Sc", 0.6266, 0.3047, 0.7869], ["O", 0.5783, 0.4396, 0.8854], ["O", 0.7766, 0.1005, 0.6472], ["Sc", 0.4389, 0.5125, 0.7605], ["O", 0.323, 0.5317, 0.6065], ["O", 0.2298, 0.3285, 0.1861], ["O", 0.5314, 0.8846, 0.6508], ["O", 0.13, 0.1133, 0.3215], ["Sc", 0.6703, 0.5767, 0.9571], ["O", 0.6399, 0.9802, 0.4753], ["O", 0.1151, 0.66, 0.8776], ["O", 0.9703, 0.3083, 0.2378], ["O", 0.2565, 0.241, 0.5337], ["Ti", 0.3717, 0.795, 0.8949], ["O", 0.4047, 0.2075, 0.3395], ["O", 0.3413, 0.5266, 0.1067], ["Ti", 0.6219, 0.0372, 0.6421], ["O", 0.4546, 0.9362, 0.948], ["O", 0.2689, 0.9175, 0.8191], ["O", 0.2409, 0.6624, 0.334], ["O", 0.6957, 0.936, 0.7869], ["O", 0.3369, 0.6708, 0.7903], ["O", 0.757, 0.3711, 0.6682]]}, "run_times": ["r²SCAN and HSE06 on the channel's crystal in our DFT code (8 atoms): 8 s on 16 vCPUs (Intel Xeon).", "melt, quench and vibrations of the glass with PET-MAD, 6 runs (106 atoms): 1,505 to 1,633 s each on 4 vCPUs (AMD EPYC).", "r²SCAN relaxation of the glass in our DFT code, 6 runs (106 atoms): 183 to 1,069 s each on 16 vCPUs (Intel Xeon).", "levels of the glass in our DFT code, once with HSE06 and twice with dielectric-dependent PBE0, 6 runs (106 atoms): 394 to 716 s each on 16 vCPUs (Intel Xeon).", "melt and quench of the insulator on the channel with PET-MAD, 10 runs (278 atoms): 674 to 1,589 s each on 16 vCPUs (AMD EPYC, Intel Xeon).", "r²SCAN relaxation of the stack in our DFT code, 10 runs (374 atoms): 216 to 504 s each on 16 vCPUs (Intel Xeon)."]}